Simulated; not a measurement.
{"formula": "Li4Mn3V(PO4)4", "space_group": "Pm", "property": "electric field gradients and quadrupole couplings", "method": {"name": "r²SCAN+U (U = 1.7 eV on Mn and 1 eV on V)", "program": "dft", "known_error": "In our tests on 74 crystals, none a known magnet or with a U, 83 quadrupole couplings lay typically 10% from the measured ones, but small ones can be far off, and in four salts with nearly degenerate d orbitals Fe's Mössbauer splittings were mostly 1.6 to 3 times too large."}, "notes": ["The gradients are for atoms at rest. Vzz is the tensor's principal value of largest size. A coupling is the size of eQVzz/h, for the isotope's tabulated quadrupole moment Q (Stone, IAEA, INDC(NDS)-0833, 2021). A site's number counts its element's sites in the structure's order.", "The gradients are those of the magnetic state, whose order, uneven filling of the orbitals or slight distortion can give a site a gradient or an asymmetry that the structure's symmetry forbids. Where it makes a site's atoms differ, the largest is given. An NQR line leaves out the hyperfine field of that order, which would split it.", "The remaining notes are on the crystal's structure and ground state.", "In our tests on oxides, the gap in r²SCAN with a U missed measured ones by 0.5 eV on average, and was about as often too wide as too narrow.", "r²SCAN+U can choose the wrong magnetic order, or give one to a crystal that really has none."], "caution": "The crystal's structure or ground state is in some doubt; see the notes after the results.", "structure": {"cell": {"a": 4.721, "b": 6.085, "c": 10.415, "beta": 89.95}, "sites": [["Li", "2c", 0, 0.2485, 0], ["Li", "2c", 0.4992, 0.2521, 0.4983], ["Mn", "1a", 0.0286, 0, 0.7187], ["Mn", "1a", 0.4699, 0, 0.2219], ["Mn", "1b", 0.527, 0.5, 0.78], ["V", "1b", 0.9753, 0.5, 0.2766], ["P", "1a", 0.5894, 0, 0.9101], ["P", "1a", 0.9068, 0, 0.4101], ["P", "1b", 0.0881, 0.5, 0.5892], ["P", "1b", 0.4074, 0.5, 0.0936], ["O", "1a", 0.2296, 0, 0.4065], ["O", "1a", 0.2664, 0, 0.9064], ["O", "1a", 0.7116, 0, 0.0474], ["O", "1a", 0.783, 0, 0.5472], ["O", "1b", 0.2099, 0.5, 0.4518], ["O", "1b", 0.2871, 0.5, 0.9562], ["O", "1b", 0.73, 0.5, 0.0978], ["O", "1b", 0.7656, 0.5, 0.5945], ["O", "2c", 0.222, 0.2989, 0.6592], ["O", "2c", 0.2712, 0.2988, 0.1633], ["O", "2c", 0.7223, 0.2017, 0.8407], ["O", "2c", 0.7741, 0.2024, 0.341]], "relaxed_in": "r²SCAN+U (U = 1.7 eV on Mn and 1 eV on V)", "starting_structure": "a calculated one from the Materials Project"}, "values": {"sites": {"Li1": {"Vzz_1e21_V_per_m2": -0.066, "asymmetry": 0.1, "isotope": "7Li", "quadrupole_coupling_size_MHz": 0.064, "highest_NQR_line_MHz": 0.032}, "Li2": {"Vzz_1e21_V_per_m2": -0.059, "asymmetry": 0.41, "isotope": "7Li", "quadrupole_coupling_size_MHz": 0.057, "highest_NQR_line_MHz": 0.029}, "Mn1": {"Vzz_1e21_V_per_m2": 3.77, "asymmetry": 0.3, "isotope": "55Mn", "quadrupole_coupling_size_MHz": 30.1, "highest_NQR_line_MHz": 8.87}, "Mn2": {"Vzz_1e21_V_per_m2": 3.42, "asymmetry": 0.27, "isotope": "55Mn", "quadrupole_coupling_size_MHz": 27.3, "highest_NQR_line_MHz": 8.06}, "Mn3": {"Vzz_1e21_V_per_m2": 3.58, "asymmetry": 0.33, "isotope": "55Mn", "quadrupole_coupling_size_MHz": 28.6, "highest_NQR_line_MHz": 8.4}, "V": {"Vzz_1e21_V_per_m2": 1.08, "asymmetry": 0.76, "Vzz_axis": "at 73° to its shortest bond (to O)", "isotope": "51V", "quadrupole_coupling_size_MHz": 1.36, "highest_NQR_line_MHz": 0.274}, "P1": {"Vzz_1e21_V_per_m2": -1.58, "asymmetry": 0.43}, "P2": {"Vzz_1e21_V_per_m2": -1.6, "asymmetry": 0.32}, "P3": {"Vzz_1e21_V_per_m2": -1.61, "asymmetry": 0.6}, "P4": {"Vzz_1e21_V_per_m2": -1.83, "asymmetry": 0.61}, "O1": {"Vzz_1e21_V_per_m2": 8.36, "asymmetry": 0.32, "isotope": "17O", "quadrupole_coupling_size_MHz": 5.17, "highest_NQR_line_MHz": 1.52}, "O2": {"Vzz_1e21_V_per_m2": 8.32, "asymmetry": 0.31, "isotope": "17O", "quadrupole_coupling_size_MHz": 5.15, "highest_NQR_line_MHz": 1.52}, "O3": {"Vzz_1e21_V_per_m2": 8.4, "asymmetry": 0.29, "isotope": "17O", "quadrupole_coupling_size_MHz": 5.2, "highest_NQR_line_MHz": 1.53}, "O4": {"Vzz_1e21_V_per_m2": 8.43, "asymmetry": 0.3, "isotope": "17O", "quadrupole_coupling_size_MHz": 5.22, "highest_NQR_line_MHz": 1.54}, "O5": {"Vzz_1e21_V_per_m2": 8.63, "asymmetry": 0.29, "isotope": "17O", "quadrupole_coupling_size_MHz": 5.34, "highest_NQR_line_MHz": 1.58}, "O6": {"Vzz_1e21_V_per_m2": 8.47, "asymmetry": 0.25, "isotope": "17O", "quadrupole_coupling_size_MHz": 5.24, "highest_NQR_line_MHz": 1.55}, "O7": {"Vzz_1e21_V_per_m2": 8.51, "asymmetry": 0.25, "isotope": "17O", "quadrupole_coupling_size_MHz": 5.27, "highest_NQR_line_MHz": 1.56}, "O8": {"Vzz_1e21_V_per_m2": 8.38, "asymmetry": 0.3, "isotope": "17O", "quadrupole_coupling_size_MHz": 5.18, "highest_NQR_line_MHz": 1.53}, "O9": {"Vzz_1e21_V_per_m2": 8.27, "asymmetry": 0.29, "isotope": "17O", "quadrupole_coupling_size_MHz": 5.12, "highest_NQR_line_MHz": 1.51}, "O10": {"Vzz_1e21_V_per_m2": 8.23, "asymmetry": 0.39, "isotope": "17O", "quadrupole_coupling_size_MHz": 5.09, "highest_NQR_line_MHz": 1.48}, "O11": {"Vzz_1e21_V_per_m2": 8.24, "asymmetry": 0.28, "isotope": "17O", "quadrupole_coupling_size_MHz": 5.1, "highest_NQR_line_MHz": 1.51}, "O12": {"Vzz_1e21_V_per_m2": 8.33, "asymmetry": 0.32, "isotope": "17O", "quadrupole_coupling_size_MHz": 5.16, "highest_NQR_line_MHz": 1.52}}}, "ground_state": {"method": "r²SCAN+U", "program": "dft", "energy_above_hull_meV_per_atom": 4, "magnetic_order": "ferrimagnetic", "kind_of_order_is_decided_in_this_method": false}, "notes_on_the_results": {"notes": ["By Löwdin's projections, V's d orbitals hold 3.52 electrons, and dxy + dx²−y² − (dxz + dyz)/2 − dz² is −0.09, with z along the axis of Vzz. These counts move charge from anions to cations, so they compare only between sites with like neighbours, and to about 0.03 electron. A positive imbalance makes Vzz more positive, but uneven p orbitals, which aren't counted, often outweigh it.", "The remaining notes are on the crystal's structure and ground state.", "The magnetic order is undecided, since the lowest states are too close to rank with confidence."]}, "run_times": {"this_property": ["r²SCAN+U single point with electric field gradients (28 atoms, 120 k-points, spin-polarised): 1.8 min on 16 vCPUs (Intel Xeon).", "r²SCAN+U single point (28 atoms, 120 k-points, spin-polarised): 55 s on 16 vCPUs (AMD EPYC).", "Together these used 44 vCPU-minutes."]}}